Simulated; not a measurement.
{"formula": "C15H11Br2MnN3", "space_group": "C2/c", "property": "magnetic ground state among collinear orders", "method": {"name": "r²SCAN+rVV10", "program": "dft", "known_error": "On insulators without a U in our tests, it told rightly whether a magnet has a net moment or is an antiferromagnet in 124 of 135, missed measured ordered moments by 0.4 μB on average, and gave an order to 9 of 22 that really have none. Its competing phases and elements may have used any of our builds. Put on one zero, their energies agreed within 0.13 meV per atom in nine of ten, but about one magnetic run in fifty ended in another state."}, "notes": ["The moments are spins alone, and a site's is that within a sphere whose radius is about 0.4 of its atom's shortest bond.", "Without a U, the gap in r²SCAN+rVV10 of a compound with moments on an open d shell can be several times too narrow."], "caution": "Some of these results are doubtful; see the notes after them.", "structure": {"cell": {"a": 16.834, "b": 9.374, "c": 11.434, "beta": 127.38}, "sites": [["Mn", "4e", 0, 0.2458, 0.25], ["C", "4e", 0, 0.72, 0.25], ["C", "8f", 0.0496, 0.0574, 0.7105], ["C", "8f", 0.0499, 0.206, 0.707], ["C", "8f", 0.1019, 0.0348, 0.1724], ["C", "8f", 0.1362, 0.2672, 0.149], ["C", "8f", 0.1575, 0.0181, 0.6289], ["C", "8f", 0.1938, 0.2226, 0.1062], ["C", "8f", 0.2048, 0.0775, 0.0966], ["N", "4e", 0, 0.0131, 0.25], ["N", "8f", 0.0919, 0.176, 0.1819], ["H", "4e", 0, 0.6045, 0.25], ["H", "8f", 0.087, 0.2633, 0.6703], ["H", "8f", 0.124, 0.3798, 0.1551], ["H", "8f", 0.1633, 0.1317, 0.6182], ["H", "8f", 0.2275, 0.3019, 0.08], ["H", "8f", 0.2493, 0.0369, 0.0642], ["Br", "8f", 0.1251, 0.3901, 0.4733]], "relaxed_in": "r²SCAN+rVV10", "starting_structure": "a measured one from the Crystallography Open Database"}, "values": {"magnetic_order": "antiferromagnetic", "kind_of_order_is_decided_in_this_method": false, "net_moment_μB_per_formula_unit": 0.0, "site_moments_μB": {"Mn": [4.1, -4.1], "Br": [0.04, -0.04]}, "list_of_orders": [{"order": "spins opposed in none of the Mn–Mn pairs at 6.72 Å and all at 7.34 Å", "energy_meV_per_magnetic_atom": -0.2}, {"order": "spins opposed in none of the Mn–Mn pairs at 6.72 Å and half at 7.34 Å", "energy_meV_per_magnetic_atom": -0.1}, {"order": "spins opposed in half of the Mn–Mn pairs at 6.72 Å and none at 7.34 Å", "energy_meV_per_magnetic_atom": -0.1}, {"order": "the ground state's order (spins opposed in all of the Mn–Mn pairs at 6.72 Å and all at 7.34 Å)", "energy_meV_per_magnetic_atom": -0.1}, {"order": "parallel spins", "energy_meV_per_magnetic_atom": 0}]}, "ground_state": {"method": "r²SCAN+rVV10", "program": "dft", "energy_above_hull_meV_per_atom": 187}, "notes_on_the_results": {"notes": ["By their coarse meshes of k-points, the list's energies can be several meV off.", "The lowest orders that were compared lie within 1 meV per magnetic atom of each other, so in this method the crystal would order only below about 10 K, if at all, unless other pairs of spins couple more strongly.", "Its volume ends 5% smaller than in the measured structure from which it began. The calculation leaves out thermal and zero-point expansion.", "The magnetic order is undecided, since the lowest states are too close to rank with confidence. One of them has a net moment of 5.0 μB per formula unit, and the values are for another. Spins are opposed in all of the Mn–Mn pairs at 6.72 Å and in all at 7.34 Å. The spins form alternating (001) layers, 4.5 Å apart. With its spins parallel, the net moment is 5.00 μB per formula unit, which counts the spin outside the spheres too.", "This is the lowest state found from nine collinear starts. The list's distances and energies, per Mn, are from rougher runs with fewer k-points, on the structure relaxed from parallel spins. With the full k-points, and relaxed only where that promised a gain, this state lies 0.1 meV per Mn below parallel spins. Relaxing this order promised next to no gain, so its structure is the one to which the parallel start relaxed. The order that is lowest in the list has no final run to set against this one, so the pattern of the opposed spins is in doubt. The gap depends on the order: in r²SCAN+rVV10 and on the same k-points, another state, with a net moment of 5.0 μB per formula unit, has a gap that is 0.09 eV narrower. The list leaves out further states, from −0.1 up."]}}